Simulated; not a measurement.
{"formula": "PdS", "space_group": "P4_2/m", "property": "surface energy and band edges", "of": {"face": "(1 0 0)", "terminations": ["Pd, with 2 S at 0.33 Å beneath it as cut", "2 S, with 3 Pd at 1.25 Å beneath it as cut"]}, "method": {"name": "r²SCAN on a slab, with HSE06 for the band edges that are marked so", "program": "dft", "known_error": "In our tests on ten faces, ionisation energies were on average 0.4 eV off in HSE06 and 0.8 in r²SCAN, and up to 1.1 and 1.7 too low (MgO), and seven faces' affinities 0.3 and 0.4 eV off on average, and up to 0.9 and 1.2; the surface energy is untested."}, "notes": ["The band edges given are the crystal's own.", "The surface stress is rough: in our test on one face of a metal, it went from 0.8 to 1.9 N/m with the mesh and the thickness.", "The cut breaks 14.0 Pd–S (2.35 to 2.36 Å) bonds per nm², for the two new faces together.", "The slab's two sides differ, so its energy and stress are their means, and any pair of numbers is in the order of the terminations.", "The slab is bare and stoichiometric. A learned potential (PET-OMat) chose its cut and starting positions, from which r²SCAN relaxed it, with its middle held. A reconstruction may have been missed."], "caution": "Some of these results are doubtful; see the notes after them.", "structure": {"cell": {"a": 6.474, "c": 6.636}, "sites": [["Pd", "2c", 0, 0.5, 0], ["Pd", "2e", 0, 0, 0.25], ["Pd", "4j", 0.468, 0.2574, 0], ["S", "8k", 0.193, 0.308, 0.2287]], "relaxed_in": "r²SCAN", "starting_structure": "a measured one from the Crystallography Open Database", "slab": {"atoms": 48, "thickness_A": 19.4, "surface_cell": {"a": 6.47, "b": 6.64, "gamma": 90.0}}}, "values": {"mean_surface_energy_J_per_m2": 1.15, "ionisation_energy_eV": [6.1, 5.25], "electron_affinity_eV": [5.93, 5.08], "ionisation_energy_hse06_eV": [6.65, 5.62], "electron_affinity_hse06_eV": [5.8, 4.77], "work_function_eV": [5.65, 4.8], "mean_tensile_surface_stress_averaged_over_directions_N_per_m": 0.4, "outer_atoms_move_out_from_slab_middle_A": [{"Pd": -0.6}, {"S": 0.13}]}, "ground_state": {"method": "r²SCAN", "program": "dft", "energy_above_hull_meV_per_atom": 0, "magnetic_order": "none"}, "notes_on_the_results": {"notes": ["Relaxing forms new S–S bonds of 2.07 Å.", "The slab has no gap, because its faces have states of their own or charge passes between them. Moments or a larger reconstruction could open a gap and lower the energy.", "In the slab's middle the Fermi level lies 0.3 eV above the crystal's gap. In a thick crystal, charge would pass between the face and the inside and bend the bands, so the ionisation energy and the affinity may be too high by about as much.", "HSE06 was run on a mesh that is coarse for a slab with no gap, so its band edges are less sure.", "Another cut of this face, which the learned potential puts about as low or lower, wasn't calculated to the end or failed a check.", "The remaining notes are on the crystal's structure and ground state.", "In r²SCAN, a gap as narrow as this crystal's is often half the real one, or less."]}, "run_times": {"this_property": ["The learned potential PET-OMat, first guess at the structure, which DFT may not use (16 atoms): 13 s on 4 vCPUs (AMD EPYC).", "The learned potential PET-OMat, screening and relaxations of candidate slabs, 4 runs: from 76 s (at most 128 atoms, 1 face) to 8.9 min (at most 128 atoms, 13 faces) on 16 vCPUs, summing to 15 min.", "r²SCAN relaxation in a fixed cell, 7 runs (cell with vacuum): from 2.0 min (32 atoms, 16 k-points, 4 steps) to 14 min (96 atoms, 6 k-points, 6 steps) on 16 vCPUs, summing to 41 min.", "r²SCAN single point, 15 runs: from 23 s (48 atoms, 6 k-points, cell with vacuum) to 8.0 min (80 atoms, 20 k-points, cell with vacuum) on 16 vCPUs, summing to 37 min.", "r²SCAN single point, 2 runs (16 atoms): 23 s (150 k-points) and 30 s (160 k-points) on 4 vCPUs (AMD EPYC).", "r²SCAN single point with band energies, 2 runs (cell with vacuum): 7.3 min (80 atoms, 20 k-points, bands at 17 k-points) and 10 min (96 atoms, 12 k-points, bands at 14 k-points) on 16 vCPUs (AMD EPYC).", "r²SCAN single point with band energies, 2 runs (16 atoms, bands at 1 k-point): 10 s (54 k-points) and 15 s (5×5×5 k-mesh) on 4 vCPUs (AMD EPYC).", "HSE06 single point with band energies (16 atoms, 54 k-points, bands at 4 k-points): 1.7 min on 16 vCPUs (Intel Xeon).", "HSE06 single point, 3 runs: from 50 s (16 atoms, 54 k-points) to 2.0 h (48 atoms, 6 k-points, cell with vacuum) on 16 vCPUs (AMD EPYC), summing to 2.3 h.", "HSE06 single point (64 atoms, 4 k-points, cell with vacuum): 2.1 h on 32 vCPUs (AMD EPYC).", "Together these used 134 vCPU-hours.", "These runs were for 4 cuts of its faces together."]}}